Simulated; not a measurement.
{"formula": "Pb2ZrTiO6", "space_group": "R3m", "property": "a dopant's or impurity's charge states, levels and formation energy", "of": {"defect": "As on Pb's site", "site": ["Pb", "3a", 0, 0, 0]}, "series": ["Guests on Pb's site in Pb2ZrTiO6 (R3m)", "As on Pb's site in different crystals"], "results": {"r²SCAN": {"method": {"name": "r²SCAN supercell at one k-point, searched from several starting structures in PBEsol, corrected for its size, and set against HSE06's band edges, with the energies of the states that are stable or nearly so from a larger supercell of 130 atoms", "program": "VASP 6.6.1 for the supercells and the alignment of the band edges, and our DFT code for the host's permittivities, gap in HSE06 and competing phases, with our own scripts for the search, the relaxations and the size correction", "known_error": "As it's run here, 16 levels of single donors were 0.12 eV from measured ones on average, or 39% of their mean depth. It gave no value for 4 more, which may be the harder ones. The tests of the method as it's run here weren't blind: the calculation, and our rules for which values count, were refined after results on those cases had been seen, though nothing was fitted to them. With earlier builds and no larger supercell, a blind test missed our pass mark on 20 donors, whose depths were 0.15 eV from measured ones on average (75% of the mean depth). Formation energies were checked only for 8 interstitial 3d metals in Si, and were 0.43 eV (16%) from measured ones on average, and mostly too low.", "formation_energies": "They are VASP's, all lowered by 0.08 eV, which is our DFT code's difference from it on single points at a charge of +1, each with its own elements. That is because VASP's PAW files here are lighter."}, "values": {"host_band_gap_in_HSE06_eV": 3.88, "stable_charges": [3, 1], "further_charges_may_be_stable": true, "transition_levels": [{"charges": "+3/+1", "above_valence_band_eV": 0.36, "below_conduction_band_eV": 3.52}], "formation_energy_with_fermi_level_at_valence_band_top_eV": {"+3": -2.16, "+1": -1.44}, "formation_energy_with_fermi_level_in_mid_gap_eV": 0.5, "growth_for_these_energies": {"favours_the_defect": "most", "chemical_potentials_from_elements_at_0_K_eV": {"As": -0.07, "Pb": -0.14}, "in_equilibrium_with": ["the phases into which the crystal would decompose, in its place", "solid Pb₃As₂ from Alexandria", "solid PbO from the Materials Project", "solid Pb₂As₂O₅ from the Materials Project"]}}, "bader_charges": {"method": "Bader's partition of r²SCAN's density in our DFT code, on VASP's structures and spins, in units of e. They are usually much smaller than formal charges.", "by_the_cell's_charge": {"+3": {"guest": 2.42, "atom_that_it_replaces": 1.39, "nearest_neighbours": [{"element": "O", "count": 4, "mean_charge": -1.24, "in_the_perfect_crystal": -1.3}]}, "+1": {"guest": 1.8, "atom_that_it_replaces": 1.39, "nearest_neighbours": [{"element": "O", "count": 3, "mean_charge": -1.31, "in_the_perfect_crystal": -1.31}]}, "−1": {"guest": 0.7, "atom_that_it_replaces": 1.39, "nearest_neighbours": [{"element": "O", "count": 2, "mean_charge": -1.31, "in_the_perfect_crystal": -1.31}]}}}, "second_code": {"method": "Our DFT code repeated the stable states in r²SCAN as single points on VASP's structures and spins, with its own PAW files and its own energies of the elements. It then searched each for a lower electronic state, with the spin free and the atoms held. The structures, the band edges, any change in a larger supercell and any hydrogen-like estimate are taken from the first calculation, so those aren't checked.", "levels_above_valence_band": {"(+3/+1)": {"VASP_eV": 0.36, "dft_eV": 0.4, "difference_as_percent_of_the_gap": 1.0}}, "formation_energy_from_the_elements_in_mid_gap": {"VASP_eV": 0.65, "dft_eV": 0.57, "difference_as_percent": -12.0}, "search_by_charge": {"+3": "It found no state more than 0.05 eV lower.", "+1": "It found no state more than 0.05 eV lower.", "−1": "It found no state more than 0.05 eV lower."}}}, "HSE06": {"method": {"name": "HSE06 supercell at one k-point, with the atoms relaxed from where r²SCAN left them after a search in PBEsol, and corrected for its size, with r²SCAN's changes of energy in a larger supercell of 130 atoms", "program": "Our DFT code, after the semilocal runs in VASP 6.6.1, with our own scripts for the search, the relaxations and the size correction", "known_error": "As it's run here, 19 levels of single donors were 0.10 eV from measured ones on average, or 32% of their mean depth. It gave no value for 1 more, which may be the harder ones. The tests of the method as it's run here weren't blind: the calculation, and our rules for which values count, were refined after results on those cases had been seen, though nothing was fitted to them. With an earlier build of VASP, no larger supercell and the atoms held, a blind test missed our pass mark on 20 donors, whose depths were 0.13 eV from measured ones on average (59% of the mean depth)."}, "values": {"host_band_gap_eV": 3.92, "stable_charges": null, "transition_levels": [{"charges": "+3/+1", "above_valence_band_eV": 0.49, "below_conduction_band_eV": 3.43}, {"charges": "+1/0", "above_valence_band_eV": 3.27, "below_conduction_band_eV": 0.65}, {"charges": "0/-1", "above_valence_band_eV": null, "below_conduction_band_eV": null}], "capture_of_a_carrier": {"charge_before": 0, "captures": "hole", "zero_phonon_line_eV": 3.27, "relaxation_energy_eV": 0.74, "mean_phonon_energy_meV": 80, "huang_rhys_factor": null, "classical_barrier_to_nonradiative_capture_eV": 2.17, "emission_peak_if_radiative_eV": 2.53, "emission_width_at_300_K_eV": 0.6}}}, "DD-RSH-CAM": {"method": {"name": "DD-RSH-CAM supercell at one k-point, with the atoms relaxed from where r²SCAN left them after a search in PBEsol, and corrected for its size, with r²SCAN's changes of energy in a larger supercell of 130 atoms", "program": "Our DFT code, after the semilocal runs in VASP 6.6.1, with our own scripts for the search, the relaxations and the size correction", "known_error": "As it's run here, 20 levels of single donors were 0.15 eV from measured ones on average, or 50% of their mean depth, and mostly too deep. The tests of the method as it's run here weren't blind: the calculation, and our rules for which values count, were refined after results on those cases had been seen, though nothing was fitted to them. With an earlier build of VASP, no larger supercell and the atoms held, a blind test missed our pass mark on 17 donors, whose depths were 0.19 eV from measured ones on average (79% of the mean depth)."}, "values": {"host_band_gap_eV": 4.42, "stable_charges": null, "transition_levels": [{"charges": "+3/+1", "above_valence_band_eV": 0.88, "below_conduction_band_eV": 3.54}, {"charges": "+1/0", "above_valence_band_eV": 3.28, "below_conduction_band_eV": 1.14}, {"charges": "0/-1", "above_valence_band_eV": null, "below_conduction_band_eV": null}]}}}, "formation_energy_from_the_elements_in_mid_gap": {"about": "The guest comes from its element at 0 K, and any atom that it replaces returns to its own, so no compound limits their chemical potentials. The Fermi level is in the middle of HSE06's gap, and each method has its own lowest charge there. The elements have r²SCAN's structures and magnetic orders in each method, but for weak moments and moves worth under 0.05 eV, and any change that r²SCAN found in a larger supercell is added in each. Unless it's noted otherwise, the r²SCAN and rev-vdW-DF2 values are VASP's, shifted by our DFT code's difference from it on single points in r²SCAN. The HSE06 value comes from the same code and supercells as its levels, with no dispersion forces. The rev-vdW-DF2 value comes from single points in VASP on r²SCAN's structures and spins, at each charge within 0.5 eV of the lowest in r²SCAN. HSE06's and rev-vdW-DF2's formation energies haven't been checked against measurements.", "r²SCAN": {"program": "VASP, shifted towards our DFT code", "charge": 1, "energy_eV": 0.57}, "HSE06": {"program": "our DFT code", "charge": 1, "energy_eV": 0.14, "by_charge_with_fermi_level_at_valence_band_top_eV": {"+3": -2.79, "+1": -1.82, "0": 1.45}}, "rev-vdW-DF2": {"program": "VASP, shifted towards our DFT code", "charge": 1, "energy_eV": 0.62}, "agreement": {"on_the_sign": "they agree", "spread_eV": 0.48, "spread_as_percent_of_the_mean_size": 108}}, "explaining_quantities": {"about": "These are for the first supercell, and the charges that came out stable, except those whose energy is only an estimate. Each functional relaxes from the last one's structure, and stops once it's predicted to gain under 8 meV more (16 in r²SCAN, after its first step), so distances may be a few hundredths of an Å off its own minimum, or still the last one's. One k-point can split bonds that should be equal, by as much as 6% for a soft centre in a narrow gap, and so a splitting of that size doesn't show a real distortion. A guest's move off its site may be false too. Orbitals are Kohn–Sham ones at the supercell's one k-point, which misses the band edges, and count from that functional's own valence-band top with no correction for the cell's charge, so they aren't transition levels. The nearest atoms needn't all be bonded.", "host_band_edges_on_r²SCAN's_structure_with_the_mean_potentials_aligned": {"r²SCAN": {"valence_band_top_eV": 0.0, "conduction_band_bottom_eV": 2.99}, "HSE06": {"valence_band_top_eV": -0.43, "conduction_band_bottom_eV": 3.45}}, "host_static_permittivity_in_r²SCAN_principal_values": [30.0, 177.4, 177.4], "r²SCAN": {"moments_and_shares": "within VASP's atomic spheres", "nearest_atoms_of_the_replaced_atom_Å": {"O": [2.47, 2.47, 2.47, 2.91, 2.91, 2.91, 2.92, 2.92, 2.93]}, "by_charge": {"+3": {"nearest_atoms_Å": {"O": [1.76, 1.76, 1.77, 1.77], "Pb": [2.71], "Ti": [3.04, 3.09], "Zr": [3.05, 3.06]}, "guest_off_its_site_Å": 1.91, "largest_move_of_a_host_atom_Å": 0.6, "the_cell's_moment_μB": 0, "highest_filled_orbital": {"eV": -0.27, "percent_on_the_guest": 0}, "lowest_empty_orbital": {"eV": 2.09, "percent_on_the_guest": 22}}, "+1": {"nearest_atoms_Å": {"O": [1.81, 1.81, 1.82, 3.13, 3.14, 3.16, 3.18, 3.18], "Ti": [2.8]}, "guest_off_its_site_Å": 0.66, "largest_move_of_a_host_atom_Å": 0.22, "the_cell's_moment_μB": 0, "highest_filled_orbital": {"eV": -0.29, "percent_on_the_guest": 0}, "lowest_empty_orbital": {"eV": 3.06, "percent_on_the_guest": 0}}, "-1": {"is_settled": false, "nearest_atoms_Å": {"O": [1.88, 1.91, 2.83, 2.9, 3.16, 3.24], "Zr": [2.98, 3.03], "Ti": [2.99]}, "guest_off_its_site_Å": 0.55, "largest_move_of_a_host_atom_Å": 0.72, "the_cell's_moment_μB": 0, "highest_filled_orbital": {"eV": 1.83, "percent_on_the_guest": 43}, "lowest_empty_orbital": {"eV": 3.01, "percent_on_the_guest": 0}}}}, "HSE06": {"moments_and_shares": "Hirshfeld's and Voronoi's, in our DFT code", "nearest_atoms_of_the_replaced_atom_Å": {"O": [2.42, 2.43, 2.43, 2.92, 2.92, 2.92, 2.93, 2.93, 2.93]}, "by_charge": {"+3": {"is_settled": false, "nearest_atoms_Å": {"O": [1.75, 1.76, 1.76, 1.77], "Pb": [2.69], "Ti": [3.05, 3.11], "Zr": [3.06, 3.06]}, "guest_off_its_site_Å": 1.92, "largest_move_of_a_host_atom_Å": 0.59, "the_cell's_moment_μB": 0, "highest_filled_orbital": {"eV": -0.27, "percent_on_the_guest": 1}, "lowest_empty_orbital": {"eV": 2.95, "percent_on_the_guest": 20}}, "+1": {"is_settled": false, "nearest_atoms_Å": {"O": [1.81, 1.81, 1.82, 3.15, 3.16, 3.17, 3.18, 3.19], "Ti": [2.79]}, "guest_off_its_site_Å": 0.64, "largest_move_of_a_host_atom_Å": 0.22, "the_cell's_moment_μB": 0, "highest_filled_orbital": {"eV": -0.3, "percent_on_the_guest": 0}, "lowest_empty_orbital": {"eV": 4.04, "percent_on_the_guest": 0}}, "0": {"is_settled": false, "nearest_atoms_Å": {"O": [1.79, 1.8, 1.81, 3.14, 3.14, 3.15, 3.16, 3.2], "Ti": [2.78]}, "guest_off_its_site_Å": 0.66, "largest_move_of_a_host_atom_Å": 0.24, "the_cell's_moment_μB": 1, "moment_on_the_guest_μB": 0.0, "highest_filled_orbital": {"eV": 2.27, "percent_on_the_guest": 0}, "lowest_empty_orbital": {"eV": 4.02, "percent_on_the_guest": 0}}, "-1": {"is_settled": false, "nearest_atoms_Å": {"O": [1.88, 1.91, 2.83, 2.94, 3.16, 3.24], "Zr": [2.99, 2.99], "Ti": [3.0]}, "guest_off_its_site_Å": 0.51, "largest_move_of_a_host_atom_Å": 0.74, "the_cell's_moment_μB": 0, "highest_filled_orbital": {"eV": 1.92, "percent_on_the_guest": 49}, "lowest_empty_orbital": {"eV": 3.99, "percent_on_the_guest": 0}}}}, "DD-RSH-CAM": {"moments_and_shares": "Hirshfeld's and Voronoi's, in our DFT code", "nearest_atoms_of_the_replaced_atom_Å": {"O": [2.4, 2.41, 2.41, 2.93, 2.93, 2.93, 2.94, 2.94, 2.94]}, "by_charge": {"+3": {"is_settled": false, "nearest_atoms_Å": {"O": [1.74, 1.75, 1.74, 1.76], "Pb": [2.67], "Ti": [3.04, 3.11], "Zr": [3.06, 3.07]}, "guest_off_its_site_Å": 1.96, "largest_move_of_a_host_atom_Å": 0.62, "the_cell's_moment_μB": 0, "highest_filled_orbital": {"eV": -0.25, "percent_on_the_guest": 0}, "lowest_empty_orbital": {"eV": 3.62, "percent_on_the_guest": 19}}, "+1": {"is_settled": false, "nearest_atoms_Å": {"O": [1.79, 1.8, 1.8, 3.16, 3.17, 3.18, 3.19, 3.19], "Ti": [2.79]}, "guest_off_its_site_Å": 0.63, "largest_move_of_a_host_atom_Å": 0.22, "the_cell's_moment_μB": 0, "highest_filled_orbital": {"eV": -0.28, "percent_on_the_guest": 0}, "lowest_empty_orbital": {"eV": 4.69, "percent_on_the_guest": 0}}, "0": {"is_settled": false, "nearest_atoms_Å": {"O": [1.78, 1.78, 1.79, 3.15, 3.15, 3.16, 3.17, 3.2], "Ti": [2.79]}, "guest_off_its_site_Å": 0.64, "largest_move_of_a_host_atom_Å": 0.25, "the_cell's_moment_μB": 1, "moment_on_the_guest_μB": 0.0, "highest_filled_orbital": {"eV": 1.48, "percent_on_the_guest": 0}, "lowest_empty_orbital": {"eV": 4.65, "percent_on_the_guest": 0}}, "-1": {"is_settled": false, "nearest_atoms_Å": {"O": [1.85, 1.88, 2.81, 2.96, 3.12, 3.24], "Zr": [2.98, 2.99], "Ti": [3.0]}, "guest_off_its_site_Å": 0.5, "largest_move_of_a_host_atom_Å": 0.73, "the_cell's_moment_μB": 0, "highest_filled_orbital": {"eV": 2.11, "percent_on_the_guest": 50}, "lowest_empty_orbital": {"eV": 4.65, "percent_on_the_guest": 0}}}}}, "structure": {"host": {"relaxed_in": "r²SCAN", "relaxed_by": "our DFT code", "cell": {"a": 5.734, "c": 14.243}, "sites": [["Pb", "3a", 0, 0, 0], ["Pb", "3a", 0, 0, 0.4975], ["Zr", "3a", 0, 0, 0.7297], ["Ti", "3a", 0, 0, 0.2297], ["O", "9b", 0.1667, 0.8333, 0.2936], ["O", "9b", 0.1768, 0.8232, 0.7988]], "starting_structure": "a calculated one from the Materials Project"}, "defect_in_r²SCAN": {"supercell_vectors_Å": [[5.734, -6.621, -4.748], [-2.867, 8.276, -4.748], [5.734, 6.621, 4.748]], "the_16_nearest_atoms_from_the_guest_by_charge_Å": {"+3": [["O", -0.17, 1.5, 0.89], ["O", -1.32, -0.65, 0.97], ["O", 1.1, 0.77, -1.15], ["O", -0.13, -1.36, -1.13], ["Pb", 1.9, -1.06, 1.62], ["Ti", 1.51, -0.89, -2.48], ["Zr", 1.5, 2.66, 0.06], ["Zr", -1.59, -2.61, 0.07], ["Ti", -1.55, 0.9, 2.51], ["O", 0.01, 0.14, 3.39], ["O", 2.74, -1.6, -1.29], ["O", 0.02, -3.32, 1.11], ["O", 2.88, 1.66, 1.16], ["O", -2.97, 1.51, 1.33], ["O", -2.98, -1.68, -1.28], ["O", -0.02, -0.15, -3.66]], "+1": [["O", 1.24, 0.71, 1.11], ["O", -1.25, 0.7, 1.11], ["O", 0.0, -1.44, 1.11], ["Ti", -0.01, -0.03, 2.8], ["O", 1.45, 2.5, -1.2], ["O", -1.47, 2.51, -1.19], ["O", 2.91, 0.0, -1.22], ["O", -2.94, 0.0, -1.21], ["O", 1.46, -2.56, -1.2], ["O", -1.47, -2.56, -1.19], ["Zr", -2.92, 1.65, 0.21], ["Zr", 0.0, -3.36, 0.2], ["Zr", 2.93, 1.66, 0.21], ["Pb", 0.04, 3.5, 1.62], ["Pb", 3.0, -1.79, 1.66], ["Pb", -3.02, -1.75, 1.68]], "-1, not settled": [["O", -1.16, 0.87, 1.19], ["O", 0.31, -1.22, 1.43], ["O", 1.53, 1.16, 2.08], ["O", 1.51, -2.28, -0.97], ["Zr", -0.08, -2.97, 0.25], ["Ti", 0.03, 0.24, 2.98], ["Zr", 2.52, 1.64, 0.4], ["O", -3.0, 0.11, -0.99], ["O", -1.62, -2.57, -1.13], ["O", 3.06, 0.2, -1.07], ["O", 1.41, 2.79, -1.01], ["O", -1.5, 2.73, -1.08], ["Zr", -2.9, 1.83, 0.33], ["O", -1.52, -0.76, -3.3], ["O", 1.6, -0.62, -3.33], ["Ti", 2.81, -1.51, -2.02]]}}}, "notes": {"on all the methods": ["Charges from +3 to −1 were calculated, in a supercell of 60 atoms whose images lie 10.0 Å apart. There, at one mean-value k-point, away from Γ, VASP relaxed 102 defect structures with PBEsol, and then, with r²SCAN, the best at each charge that the defect held. A relaxation stops, often at its first step in the second functional, once it is predicted to gain under 4 meV more in the first or 8 meV in the second (16 after its first step), and that gain is counted. One that runs out of steps may have up to 50 meV left. The size correction (after Kumagai and Oba) uses a static permittivity of 30 to 177 by axis. Of the structures in PBEsol, 48 began from random distortions on the reported site, at charges of +3, +1, 0 and −1, and 14 of these came to no usable end. Where PBEsol left other forms near the best there, the lowest few were relaxed in r²SCAN too. Last, nine in PBEsol began from the best structure of a nearby charge. That stage found no clearly lower state that is counted. Since the first supercell's size can decide between close structures, one more of them, at a charge of −1, was relaxed in r²SCAN in a larger one too. No clearly lower state came of that. Each of two sites of Pb had its own search through the charges. The numbers here are for the site Pb1, on which the defect costs least in r²SCAN, to within 0.05 eV, at a charge of −1.", "The levels on the other site are only for information, and are from r²SCAN's energies in the first supercell, counted from HSE06's valence-band top. On Pb2 it costs 0.34 eV more in mid-gap, and has (+1/−1) at 3.15 eV.", "Only the nearest neighbours are listed, so longer bonds may be left out.", "An element's sites are numbered in the order in which the structure lists them.", "Every value leaves out spin–orbit coupling, which in r²SCAN narrows the host's gap by 0.03 eV (1%).", "The host was relaxed with its symmetry kept. On a coarser k-mesh that both codes took, VASP's gap with the supercell's PAW files differs from our DFT code's in HSE06 by −0.056 eV (−1.4%), and in DD-RSH-CAM by +0.013 eV (+0.3%). The conduction-band bottom is set by our DFT code's gap, so depths below it from VASP's cells would change by as much against VASP's own.", "DD-RSH-CAM's share of exact exchange comes from the electronic permittivity in r²SCAN, and wasn't made self-consistent. Fitted to the screening in the random-phase approximation on r²SCAN's bands, its inverse range is 1.40 Å⁻¹.", "The search can still miss a lower structure. In 91 settled defects of a random sample, twelve further random starting structures at each charge that they held lowered the least energy at some Fermi level by over 0.1 eV in 11, in r²SCAN's first supercell. The median of those falls was 0.4 eV (17% of the gap), and the largest 1.9 eV. Counting unstable charges too, 27 of 424 states fell by over 0.1 eV. This record's values include no such further random structures.", "To scale any error here, 0.1 eV is 2.6% of this crystal's gap in HSE06. The tests and other runs of ours that the methods' notes cite mostly used earlier builds of the programs."], "on r²SCAN": ["Aligned by the mean electrostatic potential, HSE06's valence-band top lies 0.43 eV below r²SCAN's, and its conduction-band bottom 0.46 eV above r²SCAN's, whose gap is 2.99 eV with the supercell's settings. Unless it is said below, a deep level stays put while those edges move, so its depth changes by that edge's shift.", "With r²SCAN, VASP also relaxed the states that are stable or nearly so in a larger supercell, of 130 atoms whose images lie 12.8 Å apart, and corrected them likewise. That changed their energies by −0.08 eV at +3, −0.04 eV at +2, −0.04 eV at +1, −0.02 eV at 0, −0.02 eV at 0 with the electron trapped and +0.04 eV at −1. The results include those changes, while the structures and the relaxation that follows a capture are the first cell's. Any other charge takes the change of the nearest one that was repeated without a trapped carrier. Counting from the valence-band top, the first cell alone gave (+3/+1) at 0.34 eV; (+1/−1) at 3.21 eV. Not all of that is settled.", "The level (+3/+1) takes more than one electron at once (negative U), and there the charge +2 lies 1.67 eV higher.", "These energies put the crystal 31 meV per atom above its competing phases of other formulas, so it is taken as level with them, which narrows the chemical potentials' range or fixes them.", "The following capture's numbers are only for information, and aren't settled, since the energy of one of its two charges isn't. At a charge of 0 the defect can capture a hole from the valence-band top, which frees 3.44 eV. The atoms then move, by 2.7 amu^½ Å in mass-weighted distance, and give 0.71 eV to phonons, so the emission peaks at 2.73 eV. Of that relaxation, 0.29 eV is the correction for the cell's size, mostly for the ions' polarisation beyond it. The motion and its forces are only those within the cell. By the forces that set off that motion, the phonons' mean energy is 81 meV, and so the Huang–Rhys factor is 8.7. That makes the band 0.56 eV wide at half its height in the cold, and 0.59 eV at 300 K. The two states' parabolas cross 2.6 eV up, which is the classical barrier to capture without light. Any error in HSE06's gap passes into these energies. This capture is at the level (+1/0), 3.44 eV above the valence-band top and 0.44 eV below the conduction-band bottom. That isn't among the levels above, since the state at a charge of 0 misses being stable by 0.19 eV where it comes nearest. In that state the electron traps itself. 82% of its orbital is on one Ti. The Ti's 6 bonds to O, of 1.90 to 2.07 Å, lengthen by between 0.00 and 0.12 Å.", "At a charge of −1, but for the move of the conduction-band bottom to HSE06's, electrons are bound hardly more deeply than in the perfect crystal, if at all, and may lie on the host. So that charge isn't counted. Whether a charge more negative than +1 is stable isn't known, since that turns on an energy that this method can't give.", "These numbers aren't settled, and are only for information. With the Fermi level at the valence-band top, the formation energy came out at 1.99 eV at a charge of 0 and 5.06 eV at −1. Counted from the valence-band top, the runs put the level (+1/−1) at 3.25 eV.", "With the Fermi level at the valence-band top, the formation energy is −0.13 eV at a charge of +2. By these runs that charge is never stable.", "O₂ is taken as no richer than at 1000 K and 1 bar, and all else is at 0 K. With the Fermi level less than 1.44 eV above the valence-band top its energy is below zero, so it would form until it had pushed the Fermi level back.", "The level (+3/+1) lies inside r²SCAN's own valence band, and would leave the gap if it moved with that edge to HSE06's. In such a compound of Pb and Ti, HSE06's gap may be too wide as well as too narrow, and the levels' depths err with it. The edges' error also passes into the formation energies of charged states, and of those with a shallow or localised carrier.", "The chemical potentials rest on energies at 0 K in r²SCAN, by our DFT code, of the elements, the host and any competing phases, each relaxed within its symmetry and searched for lower magnetic states in small cells. Those phases were picked from lists of known and predicted crystals by earlier calculations and learned potentials' estimates, so one may have been missed. Unmeasured cells that seem to be only the host with a little of the guest weren't counted.", "The potentials depend on a compound of which our lists have no measured structure. If it isn't really so stable, the defect would usually cost less."], "on HSE06": ["Our DFT code then relaxed the perfect cell and six of the defect's structures in HSE06, on the same lattice. The perfect cell's atoms moved by up to 0.04 Å, which gained 0.07 eV, and the defect's structures were given the same moves beforehand. The valence-band top and the gap of 3.92 eV are HSE06's by our DFT code for the crystal's own cell, whose atoms were relaxed likewise, but on a k-mesh and with its symmetry kept. That widened the gap by 0.04 eV.", "The study in r²SCAN has these doubts. At a charge of −1, but for the move of the conduction-band bottom to HSE06's, electrons are bound hardly more deeply than in the perfect crystal, if at all, and may lie on the host. So that charge isn't counted. Whether a charge more negative than +1 is stable isn't known, since that turns on an energy that this method can't give. The hybrid started only from its structures, so a level beside a charge of −1 isn't settled here either.", "At each structure's end our DFT code searched for a lower electronic state, with the net spin free. The atoms were held in that search, so it can miss a state that is lower only once they have moved. For the states that count it found none more than 0.03 eV lower.", "With r²SCAN, VASP also relaxed the states that are stable or nearly so in a larger supercell, of 130 atoms whose images lie 12.8 Å apart, and corrected them likewise. That changed their energies by −0.08 eV at +3, −0.04 eV at +2, −0.04 eV at +1, −0.02 eV at 0 and +0.04 eV at −1. HSE06 wasn't run in that cell, and its energies at those charges are given the same changes. Any other charge takes the change of the nearest one that was repeated without a trapped carrier. Where its own electron is spread and not trapped, that state takes the change of the one without it.", "As the Fermi level rises through the gap, the defect's charge seems to go from +3 to +1, then 0, then −1. (+3/+1) lies 0.49 eV above the valence-band top and 3.43 eV below the conduction-band bottom. It takes more than one electron at once (negative U), and there the charge +2 lies 1.73 eV higher. (+1/0) lies 3.27 eV above the valence-band top and 0.65 eV below the conduction-band bottom. (0/−1) isn't settled, and came out 3.57 eV above the valence-band top and 0.35 eV below the conduction-band bottom.", "Counting from the valence-band top, the study from r²SCAN's energies, in HSE06's gap of 3.88 eV on r²SCAN's structure, has (+3/+1) at 0.36 eV; (+1/−1) at 3.25 eV. Not all of that study's levels are settled.", "At a charge of +1, it has 3 O at 1.81 Å, where Pb had 3 O at 2.40 Å, and lies 0.6 Å off the site. At a charge of 0, with one unpaired electron and 82% of the atoms' spin on one Ti, it has 3 O at 1.80 Å, where Pb had 3 O at 2.40 Å, and lies 0.7 Å off the site. At a charge of +3, it has 4 O at 1.76 Å, where Pb had 3 O at 2.40 Å (of which 1 O is now 3.60 Å away), and lies 1.9 Å off the site. At a charge of −1, it has 2 O at 1.88 to 1.91 Å, where Pb had 3 O at 2.40 Å (of which 1 O is now 2.83 Å away), and lies 0.5 Å off the site, and one O atom has moved 0.7 Å away from the defect's site.", "The defect's own relaxation in HSE06 gained 0.10 eV at +3, 0.08 eV at +2, 0.03 eV at +1, 0.06 eV at 0 and 0.06 eV at −1.", "At a charge of 0 the defect can capture a hole from the valence-band top, which frees 3.27 eV. The atoms then move, by 3.1 amu^½ Å in mass-weighted distance, and give 0.74 eV to phonons, so the emission peaks at 2.53 eV. Of that relaxation, 0.14 eV is the correction for the cell's size, mostly for the ions' polarisation beyond it. The motion and its forces are only those within the cell. By the forces that set off that motion, the phonons' mean energy is 80 meV. That makes the band 0.57 eV wide at half its height in the cold, and 0.60 eV at 300 K. The two states' parabolas cross 2.2 eV up, which is the classical barrier to capture without light. Any error in HSE06's gap passes into these energies. Stiff modes rule the phonons' mean energy, and far softer ones the atoms' motion, so that Huang–Rhys factor can't be trusted. This hybrid's light, as it's calculated here, wasn't checked against measurement.", "In such a compound of Pb and Ti, HSE06's gap may be too wide as well as too narrow, and the levels' depths err with it."], "on DD-RSH-CAM": ["Our DFT code then relaxed the perfect cell and six of the defect's structures in DD-RSH-CAM, on the same lattice. The perfect cell's atoms moved by up to 0.06 Å, which gained 0.17 eV, and the defect's structures were given the same moves beforehand. The valence-band top and the gap of 4.42 eV are DD-RSH-CAM's by our DFT code for the crystal's own cell, whose atoms were relaxed likewise, but on a k-mesh and with its symmetry kept. That widened the gap by 0.05 eV. DD-RSH-CAM's share of exact exchange falls from 100% at short range to 16% at long range, which is the inverse of the crystal's electronic permittivity, and is half way between at 0.3 Å. Where a band edge is made of d levels whose shell isn't full, DD-RSH-CAM's gap can be far too wide: by 1 to 3 eV in the monoxides from MnO to NiO (Liu et al., 2020, J. Phys.: Condens. Matter 32, 015502). In our tests it is 0.7 eV too wide in TiO₂, whose shell is empty, and in LiCoO₂, whose cobalt has no moment, it is 6.5 eV where HSE06 gives 4.2.", "The study in r²SCAN has these doubts. At a charge of −1, but for the move of the conduction-band bottom to HSE06's, electrons are bound hardly more deeply than in the perfect crystal, if at all, and may lie on the host. So that charge isn't counted. Whether a charge more negative than +1 is stable isn't known, since that turns on an energy that this method can't give. The hybrid started only from its structures, so a level beside a charge of −1 isn't settled here either.", "At each structure's end our DFT code searched for a lower electronic state, with the net spin free. The atoms were held in that search, so it can miss a state that is lower only once they have moved. For the states that count it found none more than 0.03 eV lower.", "With r²SCAN, VASP also relaxed the states that are stable or nearly so in a larger supercell, of 130 atoms whose images lie 12.8 Å apart, and corrected them likewise. That changed their energies by −0.08 eV at +3, −0.04 eV at +2, −0.04 eV at +1, −0.02 eV at 0 and +0.04 eV at −1. DD-RSH-CAM wasn't run in that cell, and its energies at those charges are given the same changes. Any other charge takes the change of the nearest one that was repeated without a trapped carrier. Where its own electron is spread and not trapped, that state takes the change of the one without it.", "As the Fermi level rises through the gap, the defect's charge seems to go from +3 to +1, then 0, then −1. (+3/+1) lies 0.88 eV above the valence-band top and 3.54 eV below the conduction-band bottom.", "Counting from the valence-band top, the study from r²SCAN's energies, in HSE06's gap of 3.9 eV, has (+3/+1) at 0.36 eV; (+1/−1) at 3.25 eV. That puts (+3/+1) 3.52 eV and (+1/−1) 0.63 eV below HSE06's conduction-band bottom. Not all of that study's levels are settled.", "At a charge of +1, it has 3 O at 1.80 Å, where Pb had 3 O at 2.38 Å, and lies 0.6 Å off the site. At a charge of 0, with one unpaired electron and 85% of the atoms' spin on one Ti, it has 3 O at 1.79 Å, where Pb had 3 O at 2.38 Å, and lies 0.6 Å off the site. At a charge of +3, it has 4 O at 1.75 Å, where Pb had 3 O at 2.38 Å (of which 1 O is now 3.63 Å away), and lies 2.0 Å off the site. At a charge of −1, it has 2 O at 1.85 to 1.88 Å, where Pb had 3 O at 2.38 Å (of which 1 O is now 2.81 Å away), and lies 0.5 Å off the site, and one O atom has moved 0.7 Å away from the defect's site.", "The defect's own relaxation in DD-RSH-CAM gained 0.26 eV at +3, 0.22 eV at +2, 0.05 eV at +1, 0.12 eV at 0 and 0.14 eV at −1.", "Of that relaxation, 0.13 eV is the correction for the cell's size, mostly for the ions' polarisation beyond it. The motion and its forces are only those within the cell. By the forces that set off that motion, the phonons' mean energy is 81 meV, and so the Huang–Rhys factor is 10. That makes the band 0.61 eV wide at half its height in the cold, and 0.64 eV at 300 K. The two states' parabolas cross 1.8 eV up, which is the classical barrier to capture without light. Any error in DD-RSH-CAM's gap passes into these energies. Stiff modes rule the phonons' mean energy, so the Huang–Rhys factor is a lower bound. This hybrid's light, as it's calculated here, wasn't checked against measurement.", "At a charge of +3 it has moved so far that it is really an interstitial beside a vacancy."]}, "run_times": ["HSE06 single point, with a search for lower states, in our DFT code, 2 runs (60 atoms): 213 to 232 s each on 8 vCPUs (AMD EPYC, Intel Xeon).", "HSE06 relaxation, with a search for lower states, in our DFT code, 7 runs (60 atoms): 218 to 3,270 s each on 8 vCPUs (AMD EPYC, Intel Xeon).", "HSE06 band edges of the host in our DFT code (10 atoms): 26 s on 16 vCPUs (AMD EPYC).", "HSE06 relaxation of the host's own cell in our DFT code (10 atoms): 149 s on 8 vCPUs (Intel Xeon).", "HSE06 band edges of the host in our DFT code (10 atoms): 80 s on 8 vCPUs (Intel Xeon).", "DD-RSH-CAM single point, with a search for lower states, in our DFT code, 2 runs (60 atoms): 220 to 562 s each on 8 vCPUs (AMD EPYC).", "DD-RSH-CAM relaxation, with a search for lower states, in our DFT code, 7 runs (60 atoms): 348 to 4,467 s each on 8 vCPUs (AMD EPYC, Intel Xeon).", "DD-RSH-CAM band edges of the host in our DFT code (10 atoms): 46 s on 16 vCPUs (AMD EPYC).", "DD-RSH-CAM relaxation of the host's own cell in our DFT code (10 atoms): 126 s on 8 vCPUs (AMD EPYC).", "DD-RSH-CAM band edges of the host in our DFT code (10 atoms): 94 s on 8 vCPUs (AMD EPYC).", "HSE06 single point of a reference in our DFT code, 2 runs (1 to 2 atoms): 18 to 57 s each on 8 vCPUs (AMD EPYC).", "r²SCAN single point, with a search for lower states, in our DFT code, 4 runs (60 atoms): 42 to 75 s each on 8 vCPUs (AMD EPYC, Intel Xeon).", "r²SCAN single point of a reference in our DFT code, 2 runs (1 to 2 atoms): 4 to 6 s each on 8 vCPUs (AMD EPYC)."]}